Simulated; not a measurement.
{"material": "amorphous P₀.₈Al₀.₂O₂.₃ on GaN", "family": "amorphous insulators on GaN and silicon carbide", "design": {"channel": "GaN", "host": "P", "guest": "Al", "share": 0.2, "nitrogen": 0}, "what": "one cell of amorphous P₀.₈Al₀.₂O₂.₃", "formula": "Al7O78P27", "method": "Quenched from the melt with the learned potential PET-MAD, which also gave the vibrations, and relaxed with its cell in r²SCAN (our DFT code). The gap with vibrations is from one snapshot, so its difference from the gap at rest is noisy. A gap is at Γ. It passes over one filled level for every 20 anions, and up to as many empty ones that are spread over fewer than ten atoms. The optical permittivity is from r²SCAN in VASP.", "check_against_measurements": {"summary": "Barriers for holes were compared with 18 photoemission values from three groups, mostly of simple oxides on GaN. A change of insulator within one group's values was 0.63 eV off, against 1.03 eV for predicting no change, but among the metal oxides alone it was hardly better than predicting no change. Barriers for electrons failed the same check (1.6 eV off, no better than no change), and oxynitrides, the interface's own dipole and the other properties are unchecked.", "properties": {"barrier for holes": {"bar": "missed, with an error in a change of 0.63 eV, where 0.5 was allowed and predicting no change gives 1.03", "least_change_taken_as_resolved": "0.65 eV"}}, "failed": {"barrier for electrons": "an error in a change of 1.63 eV, against a bar of 0.50 and 1.60 for predicting no change"}}, "known_limit": "Against 12 measured cases on GaN and SiC, ten of this method's conduction edges were within about 0.8 eV, as often high as low. MgO's was about 3 eV too low, and that of an oxide of Al and Ti 1.5 eV too high. So a change in the barrier for electrons between insulators was no better than predicting none.", "caveats": ["By our own rule, a cell is partly crystallised if its cations' strongest Bragg peak is over half a perfect crystal's. Glassy ones have 0.15 to 0.4 of it, and some lie between.", "The hybrid's gaps of these glasses can miss those of real films by about 2 eV either way. Silica's is 9.9 eV against a measured 8.9 (Afanas'ev and Stesmans, 2000), and MgO's barriers on GaN are 2.3 eV for holes and 0.1 for electrons, against a measured 1.2 and 2.8 (Supardan and colleagues, 2019)."], "quench_ps": 14.1, "partly_crystallised": false, "density_g_cm3": 1.792, "optical_permittivity_zz": 1.88, "gap_ev": {"r2scan": 5.285, "hse06": 6.404, "dielectric_dependent_pbe0": 10.184, "dielectric_dependent_pbe0_with_vibrations": 9.69}, "cations": {"Al": {"anions_around": 4.714, "median_bond_angstrom": 1.801}, "P": {"anions_around": 4.037, "median_bond_angstrom": 1.555}}, "largest_force_left_ev_angstrom": 0.032, "structure_from_learned_potential": {"lattice_angstrom": [[12.869, 0.0, 0.0], [0.0, 12.869, 0.0], [0.0, 0.0, 12.869]], "sites_fractional": [["O", 0.3653, 0.8227, 0.2121], ["Al", 0.724, 0.5078, 0.2873], ["O", 0.9404, 0.3113, 0.4174], ["P", 0.6414, 0.7638, 0.488], ["O", 0.3332, 0.0638, 0.6668], ["O", 0.3049, 0.2213, 0.5467], ["O", 0.5948, 0.7453, 0.9364], ["P", 0.7964, 0.2033, 0.5698], ["O", 0.0062, 0.201, 0.2015], ["O", 0.2567, 0.393, 0.7726], ["P", 0.6332, 0.3265, 0.9019], ["O", 0.9042, 0.25, 0.8495], ["O", 0.4307, 0.0969, 0.497], ["O", 0.3408, 0.1356, 0.0169], ["O", 0.2478, 0.141, 0.3078], ["O", 0.5912, 0.4649, 0.567], ["O", 0.1442, 0.146, 0.0689], ["O", 0.1292, 0.9565, 0.345], ["O", 0.2421, 0.7878, 0.0654], ["P", 0.1874, 0.371, 0.8622], ["O", 0.6554, 0.64, 0.517], ["O", 0.7925, 0.3943, 0.3252], ["O", 0.9162, 0.772, 0.3582], ["P", 0.2202, 0.6686, 0.1], ["O", 0.4655, 0.068, 0.8099], ["P", 0.2956, 0.4935, 0.9896], ["O", 0.7923, 0.621, 0.3153], ["O", 0.5826, 0.573, 0.0185], ["O", 0.7773, 0.7922, 0.2206], ["O", 0.3682, 0.6833, 0.3576], ["O", 0.2698, 0.0795, 0.843], ["P", 0.4296, 0.7045, 0.4649], ["O", 0.2934, 0.4378, 0.0959], ["P", 0.3455, 0.1883, 0.265], ["O", 0.4968, 0.0115, 0.0538], ["O", 0.6011, 0.7016, 0.2165], ["P", 0.5871, 0.548, 0.4798], ["P", 0.2392, 0.3696, 0.1841], ["O", 0.2366, 0.0422, 0.5036], ["Al", 0.4042, 0.3605, 0.8086], ["Al", 0.7709, 0.2402, 0.8023], ["O", 0.7231, 0.7835, 0.4035], ["O", 0.7983, 0.9392, 0.6706], ["O", 0.1252, 0.8174, 0.4918], ["O", 0.293, 0.8534, 0.3783], ["O", 0.1135, 0.6357, 0.0904], ["Al", 0.4299, 0.2435, 0.4814], ["O", 0.6157, 0.5072, 0.3757], ["O", 0.0025, 0.2716, 0.0141], ["P", 0.3971, 0.0588, 0.0823], ["Al", 0.1601, 0.0788, 0.3957], ["O", 0.4306, 0.8228, 0.0248], ["O", 0.7279, 0.1056, 0.5809], ["O", 0.5922, 0.9461, 0.8822], ["P", 0.4977, 0.3829, 0.5898], ["P", 0.0023, 0.2373, 0.4976], ["O", 0.6405, 0.8623, 0.1042], ["P", 0.8314, 0.3689, 0.434], ["P", 0.6642, 0.6535, 0.9638], ["O", 0.1698, 0.7655, 0.2977], ["P", 0.7341, 0.0293, 0.6889], ["O", 0.6831, 0.2202, 0.9188], ["O", 0.4188, 0.2355, 0.3413], ["O", 0.9074, 0.1633, 0.5384], ["O", 0.7295, 0.6931, 0.0646], ["O", 0.7992, 0.2695, 0.6647], ["O", 0.3142, 0.2711, 0.1803], ["O", 0.231, 0.4211, 0.2833], ["O", 0.7601, 0.2671, 0.4722], ["O", 0.6371, 0.8293, 0.5782], ["P", 0.2938, 0.7572, 0.2939], ["P", 0.3252, 0.1039, 0.5508], ["O", 0.2813, 0.6589, 0.2032], ["O", 0.5164, 0.3262, 0.8823], ["O", 0.3723, 0.2289, 0.7695], ["O", 0.4643, 0.8821, 0.7407], ["O", 0.2331, 0.2874, 0.932], ["P", 0.3441, 0.8478, 0.0955], ["O", 0.3794, 0.4633, 0.9172], ["P", 0.6771, 0.7606, 0.1546], ["Al", 0.563, 0.8691, 0.9913], ["O", 0.0543, 0.2911, 0.5818], ["P", 0.6, 0.4693, 0.0825], ["O", 0.0692, 0.3505, 0.8442], ["P", 0.0687, 0.2266, 0.1118], ["O", 0.4719, 0.5882, 0.4813], ["O", 0.6878, 0.4884, 0.1605], ["O", 0.3727, 0.7457, 0.5517], ["O", 0.6113, 0.0109, 0.6991], ["P", 0.1662, 0.8543, 0.3944], ["O", 0.1369, 0.3328, 0.1307], ["O", 0.0621, 0.1634, 0.427], ["P", 0.36, 0.1132, 0.7751], ["O", 0.4055, 0.1047, 0.1983], ["O", 0.7635, 0.1054, 0.7735], ["O", 0.5322, 0.7598, 0.4241], ["O", 0.8276, 0.4515, 0.5113], ["O", 0.2975, 0.611, 0.0173], ["O", 0.6978, 0.3646, 0.8093], ["O", 0.6564, 0.3939, 0.0017], ["Al", 0.2135, 0.1504, 0.9474], ["O", 0.3112, 0.9644, 0.0954], ["O", 0.1861, 0.4726, 0.9368], ["P", 0.01, 0.2482, 0.893], ["O", 0.0824, 0.1582, 0.8773], ["O", 0.7289, 0.6029, 0.8869], ["O", 0.4233, 0.3873, 0.4973], ["P", 0.8148, 0.7371, 0.3256], ["O", 0.4576, 0.4164, 0.6948], ["O", 0.536, 0.2706, 0.5797], ["P", 0.5335, 0.9616, 0.7807], ["O", 0.5015, 0.4294, 0.1227]]}, "structure_after_r2scan": {"lattice_angstrom": [[12.52, 0.307, -0.047], [0.307, 13.232, -0.037], [-0.047, -0.037, 12.725]], "sites_fractional": [["O", 0.3723, 0.8248, 0.2109], ["Al", 0.7246, 0.499, 0.286], ["O", 0.9445, 0.3122, 0.4352], ["P", 0.6502, 0.742, 0.5107], ["O", 0.3322, 0.0706, 0.6574], ["O", 0.3032, 0.2211, 0.5323], ["O", 0.6178, 0.7521, 0.9353], ["P", 0.7927, 0.1988, 0.5651], ["O", 0.0061, 0.2069, 0.207], ["O", 0.2423, 0.3923, 0.7731], ["P", 0.62, 0.3267, 0.9028], ["O", 0.8927, 0.2519, 0.8505], ["O", 0.4453, 0.1021, 0.4954], ["O", 0.3445, 0.1314, 0.0108], ["O", 0.2519, 0.1499, 0.2948], ["O", 0.5904, 0.4543, 0.5707], ["O", 0.1461, 0.1524, 0.0695], ["O", 0.1411, 0.9659, 0.3263], ["O", 0.2503, 0.7938, 0.0588], ["P", 0.1757, 0.3733, 0.8665], ["O", 0.6624, 0.6192, 0.5242], ["O", 0.7982, 0.3866, 0.3224], ["O", 0.9246, 0.7378, 0.3701], ["P", 0.219, 0.6816, 0.0984], ["O", 0.469, 0.0709, 0.8021], ["P", 0.2842, 0.4959, 0.992], ["O", 0.7862, 0.6102, 0.3145], ["O", 0.5853, 0.5883, 0.0173], ["O", 0.7793, 0.786, 0.2383], ["O", 0.379, 0.6863, 0.3567], ["O", 0.2681, 0.0871, 0.8356], ["P", 0.4277, 0.6978, 0.4739], ["O", 0.28, 0.4466, 0.1021], ["P", 0.3531, 0.1922, 0.2554], ["O", 0.5076, 0.0075, 0.0465], ["O", 0.5921, 0.7195, 0.2202], ["P", 0.5895, 0.5359, 0.4843], ["P", 0.237, 0.3691, 0.1851], ["O", 0.2516, 0.0439, 0.4855], ["Al", 0.3913, 0.3581, 0.8078], ["Al", 0.7594, 0.2381, 0.8003], ["O", 0.7278, 0.7639, 0.4216], ["O", 0.8124, 0.9553, 0.668], ["O", 0.1205, 0.8486, 0.4862], ["O", 0.3021, 0.8541, 0.3805], ["O", 0.1065, 0.6647, 0.0943], ["Al", 0.4341, 0.2446, 0.4772], ["O", 0.615, 0.4976, 0.3767], ["O", 0.9922, 0.2736, 0.018], ["P", 0.4043, 0.0559, 0.0769], ["Al", 0.1682, 0.0837, 0.3803], ["O", 0.4433, 0.8249, 0.0229], ["O", 0.7205, 0.1081, 0.5741], ["O", 0.5974, 0.9415, 0.8718], ["P", 0.4945, 0.3784, 0.5916], ["P", 0.0052, 0.2258, 0.505], ["O", 0.6539, 0.8649, 0.1061], ["P", 0.8277, 0.364, 0.4366], ["P", 0.6794, 0.6571, 0.9717], ["O", 0.1743, 0.7764, 0.297], ["P", 0.7296, 0.0335, 0.6833], ["O", 0.6845, 0.2301, 0.9301], ["O", 0.4273, 0.2346, 0.3349], ["O", 0.9061, 0.1546, 0.532], ["O", 0.7368, 0.6901, 0.0805], ["O", 0.7979, 0.2607, 0.6626], ["O", 0.3222, 0.2752, 0.1701], ["O", 0.2296, 0.4084, 0.2907], ["O", 0.7564, 0.2654, 0.468], ["O", 0.6582, 0.795, 0.609], ["P", 0.3018, 0.7614, 0.293], ["P", 0.3326, 0.1076, 0.5399], ["O", 0.288, 0.6682, 0.2], ["O", 0.5001, 0.3173, 0.8916], ["O", 0.3683, 0.2304, 0.7607], ["O", 0.4556, 0.8898, 0.7354], ["O", 0.2289, 0.29, 0.9336], ["P", 0.3527, 0.8499, 0.093], ["O", 0.3683, 0.4627, 0.9171], ["P", 0.6794, 0.7651, 0.1637], ["Al", 0.5759, 0.8738, 0.9888], ["O", 0.0579, 0.2619, 0.5988], ["P", 0.5931, 0.4833, 0.0762], ["O", 0.0549, 0.3533, 0.8497], ["P", 0.0665, 0.2312, 0.1149], ["O", 0.4725, 0.5831, 0.4866], ["O", 0.6836, 0.4868, 0.1578], ["O", 0.3562, 0.7309, 0.5561], ["O", 0.6096, 0.9986, 0.6835], ["P", 0.1715, 0.8686, 0.388], ["O", 0.1329, 0.334, 0.1305], ["O", 0.066, 0.1625, 0.4237], ["P", 0.3587, 0.1184, 0.7671], ["O", 0.4171, 0.1065, 0.191], ["O", 0.7364, 0.1095, 0.7725], ["O", 0.5344, 0.7538, 0.4527], ["O", 0.8095, 0.4468, 0.5112], ["O", 0.2871, 0.6113, 0.0147], ["O", 0.6723, 0.3543, 0.7985], ["O", 0.6439, 0.4082, 0.9897], ["Al", 0.2124, 0.1553, 0.9446], ["O", 0.3196, 0.9659, 0.0943], ["O", 0.1711, 0.4728, 0.9411], ["P", 0.0009, 0.2526, 0.8957], ["O", 0.0785, 0.1651, 0.8767], ["O", 0.7528, 0.6001, 0.9038], ["O", 0.4206, 0.3847, 0.4958], ["P", 0.817, 0.7187, 0.3369], ["O", 0.4501, 0.4125, 0.6963], ["O", 0.5378, 0.2687, 0.5824], ["P", 0.5319, 0.9613, 0.7725], ["O", 0.4887, 0.4555, 0.1139]]}, "run_times": ["r²SCAN and HSE06 on the channel's crystal in our DFT code (4 atoms): 11 s on 16 vCPUs (Intel Xeon).", "melt, quench and vibrations of the glass with PET-MAD, 6 runs (112 atoms): 1,599 to 1,708 s each on 4 vCPUs (AMD EPYC).", "r²SCAN relaxation of the glass in our DFT code, 6 runs (112 atoms): 231 to 1,158 s each on 16 vCPUs (AMD EPYC, Intel Xeon).", "levels of the glass in our DFT code, once with HSE06 and twice with dielectric-dependent PBE0, 6 runs (112 atoms): 265 to 820 s each on 16 vCPUs (AMD EPYC, Intel Xeon).", "melt and quench of the insulator on the channel with PET-MAD, 10 runs (296 atoms): 1,253 to 2,231 s each on 16 vCPUs (AMD EPYC).", "r²SCAN relaxation of the stack in our DFT code, 10 runs (386 atoms): 482 to 1,193 s each on 16 vCPUs (AMD EPYC, Intel Xeon)."]}